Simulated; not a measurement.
{"material": "amorphous Ti₀.₆Sc₀.₄O₁.₈ on InAs", "family": "amorphous insulators on silicon, germanium and other cubic channels", "design": {"channel": "InAs", "host": "Ti", "guest": "Sc", "share": 0.4, "nitrogen": 0}, "what": "one cell of amorphous Ti₀.₆Sc₀.₄O₁.₈", "formula": "Sc16Ti24O72", "method": "Quenched from the melt with the learned potential PET-MAD, which also gave the vibrations, and relaxed with its cell in r²SCAN (our DFT code). The gap with vibrations is from one snapshot, so its difference from the gap at rest is noisy. A gap is at Γ. It passes over one filled level for every 20 anions, and up to as many empty ones that are spread over fewer than ten atoms. The optical permittivity is from r²SCAN in VASP.", "check_against_measurements": {"summary": "This method failed its check, against internal photoemission from one group on 12 channels and photoemission from seven groups on silicon. Between channels, a change in the insulator's conduction edge over the channel's valence edge was 0.68 eV off (root mean square), where 0.5 was allowed and predicting no change gives 0.70. A change of insulator was 0.69 eV off for electrons, against 0.64, and 0.87 for holes, against 0.92. Without silica, both were about twice as far off as predicting no change. Against internal photoemission, the conduction edges of insulators other than silica lay 0.5 eV too low on silicon, on average, and 0.5 eV too high on germanium. Barriers for holes were 0.7 eV too high on average, and Al₂O₃'s and HfO₂'s on silicon 0.9 to 2.3 eV too high. Nine of the alloy channels weren't compared, SiGe among them. The channel's gap, which the barrier for electrons subtracts, is unchecked, as are the density, the permittivity and the bonds.", "properties": {}}, "caveats": ["By our own rule, a cell is partly crystallised if its cations' strongest Bragg peak is over half a perfect crystal's. Glassy ones have 0.15 to 0.4 of it, and some lie between.", "The hybrid's gaps of these glasses can miss those of real films by about 2 eV either way. Silica's is 9.9 eV against a measured 8.9 (Afanas'ev and Stesmans, 2000)."], "quench_ps": 13.8, "partly_crystallised": false, "density_g_cm3": 3.369, "optical_permittivity_zz": 4.427, "gap_ev": {"r2scan": 3.46, "hse06": 4.631, "dielectric_dependent_pbe0": 5.167, "dielectric_dependent_pbe0_with_vibrations": 4.874}, "cations": {"Sc": {"anions_around": 6.25, "median_bond_angstrom": 2.133}, "Ti": {"anions_around": 5.125, "median_bond_angstrom": 1.9}}, "largest_force_left_ev_angstrom": 0.046, "structure_from_learned_potential": {"lattice_angstrom": [[11.434, 0.0, 0.0], [0.0, 11.434, 0.0], [0.0, 0.0, 11.434]], "sites_fractional": [["O", 0.652, 0.1222, 0.525], ["O", 0.0121, 0.2828, 0.5297], ["O", 0.2647, 0.9546, 0.6177], ["Ti", 0.3802, 0.4378, 0.8959], ["O", 0.2515, 0.3694, 0.5472], ["Ti", 0.0427, 0.1161, 0.5509], ["Ti", 0.0352, 0.6596, 0.0387], ["O", 0.4545, 0.2084, 0.7327], ["Ti", 0.826, 0.6837, 0.8256], ["O", 0.8617, 0.5788, 0.7098], ["O", 0.924, 0.227, 0.9897], ["O", 0.2984, 0.281, 0.9166], ["O", 0.0766, 0.5009, 0.6675], ["O", 0.0003, 0.5927, 0.1823], ["O", 0.6099, 0.9784, 0.7508], ["Ti", 0.9147, 0.9103, 0.7419], ["Sc", 0.5223, 0.6659, 0.9236], ["Ti", 0.6498, 0.4265, 0.9597], ["O", 0.5987, 0.849, 0.545], ["Ti", 0.4139, 0.3371, 0.6163], ["O", 0.4125, 0.8085, 0.9055], ["Sc", 0.2081, 0.0348, 0.7726], ["Sc", 0.3126, 0.0758, 0.4866], ["Ti", 0.5955, 0.5035, 0.441], ["O", 0.4686, 0.6706, 0.1047], ["O", 0.084, 0.4049, 0.972], ["O", 0.144, 0.0975, 0.4336], ["O", 0.664, 0.3516, 0.4127], ["Sc", 0.899, 0.1434, 0.1468], ["O", 0.7153, 0.3334, 0.0795], ["O", 0.4514, 0.4559, 0.4932], ["O", 0.3232, 0.111, 0.2981], ["Sc", 0.681, 0.9182, 0.1926], ["O", 0.1963, 0.6936, 0.0698], ["O", 0.4053, 0.9451, 0.4145], ["O", 0.9521, 0.5849, 0.4616], ["Ti", 0.9972, 0.6269, 0.6053], ["O", 0.584, 0.9315, 0.0143], ["Sc", 0.1652, 0.2328, 0.299], ["O", 0.3256, 0.4471, 0.0736], ["O", 0.1108, 0.4257, 0.3449], ["Sc", 0.5661, 0.2016, 0.388], ["O", 0.537, 0.5035, 0.8308], ["O", 0.757, 0.2049, 0.2697], ["O", 0.5649, 0.0614, 0.2538], ["Ti", 0.9837, 0.5126, 0.3169], ["Ti", 0.4907, 0.7997, 0.4344], ["Sc", 0.614, 0.1691, 0.1047], ["Sc", 0.2391, 0.7306, 0.8856], ["O", 0.0273, 0.0098, 0.6805], ["O", 0.3103, 0.592, 0.2745], ["O", 0.8052, 0.8912, 0.6227], ["Ti", 0.9401, 0.1767, 0.8455], ["O", 0.6456, 0.5669, 0.0165], ["Ti", 0.4161, 0.9919, 0.2544], ["Ti", 0.1192, 0.3373, 0.6334], ["O", 0.8885, 0.6026, 0.943], ["O", 0.1741, 0.1812, 0.6555], ["O", 0.9622, 0.7624, 0.7468], ["O", 0.9867, 0.8082, 0.0293], ["O", 0.7789, 0.937, 0.3254], ["O", 0.195, 0.2336, 0.1265], ["O", 0.7489, 0.4215, 0.8299], ["O", 0.7968, 0.1369, 0.7731], ["Ti", 0.4276, 0.9412, 0.9884], ["Sc", 0.9945, 0.4807, 0.8403], ["O", 0.3606, 0.732, 0.4931], ["O", 0.654, 0.6877, 0.7754], ["O", 0.7778, 0.8493, 0.8362], ["O", 0.2781, 0.7211, 0.7196], ["O", 0.3158, 0.3347, 0.3007], ["Ti", 0.32, 0.6013, 0.1219], ["O", 0.7557, 0.0536, 0.0821], ["Sc", 0.3749, 0.292, 0.1427], ["O", 0.7096, 0.7464, 0.1649], ["Ti", 0.7015, 0.3713, 0.2398], ["O", 0.5272, 0.8343, 0.2707], ["O", 0.4416, 0.1352, 0.0633], ["Ti", 0.4438, 0.1835, 0.8944], ["O", 0.3571, 0.5943, 0.9209], ["O", 0.3628, 0.0437, 0.8701], ["O", 0.6064, 0.1551, 0.905], ["O", 0.545, 0.2901, 0.2236], ["Ti", 0.2483, 0.7919, 0.5914], ["O", 0.8566, 0.415, 0.2996], ["O", 0.101, 0.7382, 0.5562], ["Sc", 0.6318, 0.1672, 0.6982], ["O", 0.9906, 0.215, 0.2792], ["Ti", 0.1473, 0.2656, 0.9804], ["O", 0.0975, 0.6191, 0.888], ["O", 0.4999, 0.3438, 0.972], ["O", 0.3508, 0.9211, 0.1256], ["O", 0.6339, 0.5147, 0.262], ["O", 0.5605, 0.6591, 0.3881], ["Ti", 0.0447, 0.9519, 0.9877], ["Sc", 0.755, 0.9868, 0.4786], ["Ti", 0.5883, 0.6744, 0.216], ["Sc", 0.7177, 0.0105, 0.9097], ["O", 0.6738, 0.5527, 0.5658], ["Sc", 0.8728, 0.2539, 0.3935], ["O", 0.3447, 0.4136, 0.7411], ["O", 0.0079, 0.3067, 0.7705], ["O", 0.4268, 0.2098, 0.5052], ["O", 0.1043, 0.1262, 0.8928], ["O", 0.8974, 0.0958, 0.4883], ["Ti", 0.656, 0.4877, 0.7143], ["Sc", 0.2855, 0.468, 0.3943], ["O", 0.9195, 0.9996, 0.8909], ["O", 0.1664, 0.8998, 0.8866], ["Ti", 0.6608, 0.8443, 0.6957], ["O", 0.0297, 0.0321, 0.1165], ["O", 0.5927, 0.3532, 0.6559]]}, "structure_after_r2scan": {"lattice_angstrom": [[11.113, 0.134, -0.087], [0.134, 11.798, 0.223], [-0.087, 0.223, 11.36]], "sites_fractional": [["O", 0.6603, 0.1217, 0.5136], ["O", 0.9964, 0.2774, 0.5402], ["O", 0.2616, 0.9537, 0.6164], ["Ti", 0.3624, 0.4294, 0.9039], ["O", 0.2486, 0.3644, 0.5531], ["Ti", 0.0418, 0.1177, 0.5534], ["Ti", 0.0319, 0.6582, 0.0339], ["O", 0.4498, 0.2116, 0.7366], ["Ti", 0.8269, 0.7054, 0.8206], ["O", 0.8632, 0.6051, 0.7031], ["O", 0.9377, 0.2206, 0.9901], ["O", 0.287, 0.2818, 0.9294], ["O", 0.0664, 0.4914, 0.6641], ["O", 0.9939, 0.589, 0.1768], ["O", 0.5941, 0.991, 0.7474], ["Ti", 0.9111, 0.9248, 0.7482], ["Sc", 0.5284, 0.6571, 0.9087], ["Ti", 0.6628, 0.4261, 0.9439], ["O", 0.5999, 0.8624, 0.532], ["Ti", 0.41, 0.3344, 0.6206], ["O", 0.4153, 0.799, 0.9051], ["Sc", 0.2114, 0.0322, 0.7766], ["Sc", 0.3191, 0.0741, 0.4884], ["Ti", 0.5941, 0.501, 0.436], ["O", 0.4756, 0.6672, 0.1012], ["O", 0.0703, 0.4111, 0.98], ["O", 0.1483, 0.1068, 0.4365], ["O", 0.6594, 0.3482, 0.4069], ["Sc", 0.8942, 0.0852, 0.2049], ["O", 0.7127, 0.3341, 0.0755], ["O", 0.4517, 0.4528, 0.4973], ["O", 0.3339, 0.127, 0.2956], ["Sc", 0.68, 0.9136, 0.1849], ["O", 0.201, 0.6821, 0.0675], ["O", 0.3982, 0.947, 0.4027], ["O", 0.9456, 0.582, 0.4491], ["Ti", 0.993, 0.6183, 0.5926], ["O", 0.5836, 0.9311, 0.0164], ["Sc", 0.1512, 0.2427, 0.3075], ["O", 0.3278, 0.4444, 0.0794], ["O", 0.1026, 0.4199, 0.3476], ["Sc", 0.5576, 0.2034, 0.3812], ["O", 0.5764, 0.5121, 0.7996], ["O", 0.744, 0.2033, 0.2701], ["O", 0.5709, 0.057, 0.2559], ["Ti", 0.9729, 0.5069, 0.3105], ["Ti", 0.4891, 0.803, 0.4297], ["Sc", 0.6235, 0.1736, 0.1093], ["Sc", 0.2386, 0.7242, 0.8835], ["O", 0.0295, 0.0192, 0.6886], ["O", 0.321, 0.5853, 0.2784], ["O", 0.8027, 0.9043, 0.6211], ["Ti", 0.9459, 0.1679, 0.8509], ["O", 0.6494, 0.556, 0.0059], ["Ti", 0.4138, 0.0044, 0.2458], ["Ti", 0.1124, 0.3287, 0.6415], ["O", 0.8794, 0.6169, 0.94], ["O", 0.1767, 0.1791, 0.6585], ["O", 0.9666, 0.7851, 0.7671], ["O", 0.9945, 0.8067, 0.0293], ["O", 0.8064, 0.9592, 0.3021], ["O", 0.1771, 0.2404, 0.1344], ["O", 0.7888, 0.4167, 0.829], ["O", 0.7965, 0.1303, 0.7725], ["Ti", 0.4236, 0.9284, 0.9815], ["Sc", 0.9829, 0.4814, 0.8389], ["O", 0.3551, 0.7427, 0.4903], ["O", 0.6478, 0.7208, 0.7759], ["O", 0.7721, 0.868, 0.8349], ["O", 0.2802, 0.7252, 0.7164], ["O", 0.3113, 0.3345, 0.3093], ["Ti", 0.3286, 0.5932, 0.1242], ["O", 0.7589, 0.0508, 0.0847], ["Sc", 0.3608, 0.2854, 0.1512], ["O", 0.7149, 0.7451, 0.1713], ["Ti", 0.6907, 0.3747, 0.2321], ["O", 0.5302, 0.835, 0.2674], ["O", 0.4427, 0.1484, 0.0705], ["Ti", 0.4412, 0.1866, 0.9024], ["O", 0.3643, 0.5859, 0.9121], ["O", 0.3702, 0.0462, 0.8741], ["O", 0.6074, 0.1588, 0.9147], ["O", 0.5381, 0.2945, 0.2182], ["Ti", 0.2405, 0.7969, 0.5885], ["O", 0.8494, 0.4091, 0.2954], ["O", 0.0902, 0.7359, 0.5581], ["Sc", 0.628, 0.1614, 0.6875], ["O", 0.9773, 0.2083, 0.2917], ["Ti", 0.1192, 0.2675, 0.9874], ["O", 0.095, 0.6156, 0.8842], ["O", 0.5037, 0.3537, 0.9439], ["O", 0.3459, 0.9317, 0.1208], ["O", 0.6249, 0.5163, 0.2605], ["O", 0.5613, 0.6605, 0.3948], ["Ti", 0.0559, 0.9494, 0.997], ["Sc", 0.7554, 0.9873, 0.4653], ["Ti", 0.5873, 0.6789, 0.2223], ["Sc", 0.717, 0.0172, 0.9131], ["O", 0.6949, 0.533, 0.5518], ["Sc", 0.852, 0.2548, 0.4018], ["O", 0.35, 0.4136, 0.744], ["O", 0.0248, 0.3041, 0.786], ["O", 0.4308, 0.2056, 0.5123], ["O", 0.1115, 0.1165, 0.8997], ["O", 0.898, 0.0904, 0.4833], ["Ti", 0.6855, 0.4628, 0.6998], ["Sc", 0.2814, 0.463, 0.3972], ["O", 0.9229, 0.0005, 0.9016], ["O", 0.1808, 0.8974, 0.8949], ["Ti", 0.653, 0.8633, 0.6936], ["O", 0.0401, 0.0146, 0.1318], ["O", 0.6139, 0.3349, 0.6556]]}, "run_times": ["r²SCAN and HSE06 on the channel's crystal in our DFT code (8 atoms): 52 s on 16 vCPUs (AMD EPYC).", "melt, quench and vibrations of the glass with PET-MAD, 6 runs (112 atoms): 1,436 to 2,249 s each on 4 vCPUs (AMD EPYC, Intel Xeon).", "r²SCAN relaxation of the glass in our DFT code, 6 runs (112 atoms): 162 to 376 s each on 16 vCPUs (AMD EPYC, Intel Xeon).", "levels of the glass in our DFT code, once with HSE06 and twice with dielectric-dependent PBE0, 6 runs (112 atoms): 349 to 673 s each on 16 vCPUs (AMD EPYC, Intel Xeon).", "melt and quench of the insulator on the channel with PET-MAD, 10 runs (254 atoms): 807 to 1,622 s each on 16 vCPUs (AMD EPYC, Intel Xeon).", "r²SCAN relaxation of the stack in our DFT code, 10 runs (254 atoms): 302 to 685 s each on 16 vCPUs (AMD EPYC, Intel Xeon)."]}